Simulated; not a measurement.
{"formula": "NaMn2H2Si3BO11", "space_group": "P-1", "property": "electric field gradients and quadrupole couplings", "method": {"name": "r²SCAN+U (U = 1.7 eV on Mn)", "program": "dft", "known_error": "In our tests on 74 crystals, none a known magnet or with a U, 83 quadrupole couplings lay typically 10% from the measured ones, but small ones can be far off, and in four salts with nearly degenerate d orbitals Fe's Mössbauer splittings were mostly 1.6 to 3 times too large."}, "notes": ["The gradients are for atoms at rest. Vzz is the tensor's principal value of largest size. A coupling is the size of eQVzz/h, for the isotope's tabulated quadrupole moment Q (Stone, IAEA, INDC(NDS)-0833, 2021). A site's number counts its element's sites in the structure's order.", "The gradients are those of the magnetic state, whose order, uneven filling of the orbitals or slight distortion can give a site a gradient or an asymmetry that the structure's symmetry forbids. Where it makes a site's atoms differ, the largest is given. An NQR line leaves out the hyperfine field of that order, which would split it.", "Our tests had no ²H. Where water or a CH₃, NH₃ or NH₄ group turns, a measured coupling is an average, and can be far smaller.", "The remaining notes are on the crystal's structure and ground state.", "In our tests on oxides of divalent Mn or Ni, the gap in r²SCAN with a U was mostly too narrow, by up to 1.8 eV.", "r²SCAN+U can choose the wrong magnetic order, or give one to a crystal that really has none."], "caution": "Some of these results are doubtful; see the notes after them.", "values": {"sites": {"Na": {"Vzz_1e21_V_per_m2": -1.12, "asymmetry": 0.77, "isotope": "23Na", "quadrupole_coupling_size_MHz": 2.82, "highest_NQR_line_MHz": 1.55}, "Mn1": {"Vzz_1e21_V_per_m2": 2.39, "asymmetry": 0.86, "isotope": "55Mn", "quadrupole_coupling_size_MHz": 19.1, "highest_NQR_line_MHz": 5.16}, "Mn2": {"Vzz_1e21_V_per_m2": 2.81, "asymmetry": 0.83, "isotope": "55Mn", "quadrupole_coupling_size_MHz": 22.5, "highest_NQR_line_MHz": 6.1}, "H1": {"Vzz_1e21_V_per_m2": 3.62, "asymmetry": 0.09, "isotope": "2H", "quadrupole_coupling_size_MHz": 0.251, "highest_NQR_line_MHz": 0.194}, "H2": {"Vzz_1e21_V_per_m2": 3.82, "asymmetry": 0.13, "isotope": "2H", "quadrupole_coupling_size_MHz": 0.264, "highest_NQR_line_MHz": 0.207}, "Si1": {"Vzz_1e21_V_per_m2": 1.64, "asymmetry": 0.51}, "Si2": {"Vzz_1e21_V_per_m2": -3.05, "asymmetry": 0.97}, "Si3": {"Vzz_1e21_V_per_m2": 1.64, "asymmetry": 0.84}, "B": {"Vzz_1e21_V_per_m2": -0.133, "asymmetry": 0.39, "Vzz_axis": "at 25° to its shortest bond (to O)", "isotope": "11B", "quadrupole_coupling_size_MHz": 0.131, "highest_NQR_line_MHz": 0.067}, "O1": {"Vzz_1e21_V_per_m2": 3.58, "asymmetry": 0.38, "isotope": "17O", "quadrupole_coupling_size_MHz": 2.22, "highest_NQR_line_MHz": 0.647}, "O2": {"Vzz_1e21_V_per_m2": 7.51, "asymmetry": 0.59, "isotope": "17O", "quadrupole_coupling_size_MHz": 4.65, "highest_NQR_line_MHz": 1.32}, "O3": {"Vzz_1e21_V_per_m2": 9.39, "asymmetry": 0.43, "isotope": "17O", "quadrupole_coupling_size_MHz": 5.81, "highest_NQR_line_MHz": 1.69}, "O4": {"Vzz_1e21_V_per_m2": 4.57, "asymmetry": 0.95, "isotope": "17O", "quadrupole_coupling_size_MHz": 2.83, "highest_NQR_line_MHz": 0.755}, "O5": {"Vzz_1e21_V_per_m2": -11.5, "asymmetry": 0.91, "isotope": "17O", "quadrupole_coupling_size_MHz": 7.11, "highest_NQR_line_MHz": 1.91}, "O6": {"Vzz_1e21_V_per_m2": 8.1, "asymmetry": 0.45, "isotope": "17O", "quadrupole_coupling_size_MHz": 5.01, "highest_NQR_line_MHz": 1.45}, "O7": {"Vzz_1e21_V_per_m2": -11.9, "asymmetry": 0.89, "isotope": "17O", "quadrupole_coupling_size_MHz": 7.36, "highest_NQR_line_MHz": 1.98}, "O8": {"Vzz_1e21_V_per_m2": 4.42, "asymmetry": 0.84, "isotope": "17O", "quadrupole_coupling_size_MHz": 2.74, "highest_NQR_line_MHz": 0.742}, "O9": {"Vzz_1e21_V_per_m2": 3.7, "asymmetry": 0.52, "isotope": "17O", "quadrupole_coupling_size_MHz": 2.29, "highest_NQR_line_MHz": 0.654}, "O10": {"Vzz_1e21_V_per_m2": 8.25, "asymmetry": 0.38, "isotope": "17O", "quadrupole_coupling_size_MHz": 5.1, "highest_NQR_line_MHz": 1.49}, "O11": {"Vzz_1e21_V_per_m2": 8.83, "asymmetry": 0.64, "isotope": "17O", "quadrupole_coupling_size_MHz": 5.47, "highest_NQR_line_MHz": 1.53}}}, "structure": {"cell": {"a": 6.846, "b": 7.55, "c": 8.886, "alpha": 100.02, "beta": 103.27, "gamma": 102.75}, "sites": [["Na", "2i", 0.1186, 0.3503, 0.1853], ["Mn", "2i", 0.1314, 0.8766, 0.6113], ["Mn", "2i", 0.3764, 0.1305, 0.4036], ["H", "2i", 0.2938, 0.8643, 0.925], ["H", "2i", 0.4756, 0.212, 0.19], ["Si", "2i", 0.01, 0.7368, 0.2247], ["Si", "2i", 0.2701, 0.4733, 0.6165], ["Si", "2i", 0.455, 0.7414, 0.2134], ["B", "2i", 0.2887, 0.1311, 0.9712], ["O", "2i", 0.0793, 0.9199, 0.369], ["O", "2i", 0.0958, 0.4477, 0.7184], ["O", "2i", 0.1399, 0.2365, 0.9321], ["O", "2i", 0.1847, 0.3155, 0.4505], ["O", "2i", 0.2018, 0.9329, 0.8756], ["O", "2i", 0.2013, 0.6769, 0.1686], ["O", "2i", 0.3326, 0.1358, 0.1432], ["O", "2i", 0.3266, 0.6868, 0.6021], ["O", "2i", 0.4433, 0.0782, 0.6384], ["O", "2i", 0.4783, 0.4371, 0.7302], ["O", "2i", 0.4896, 0.2178, 0.9462]], "relaxed_in": "r²SCAN+U (U = 1.7 eV on Mn)", "starting_structure": "a calculated one from the Materials Project"}, "ground_state": {"method": "r²SCAN+U", "program": "dft", "energy_above_hull_meV_per_atom": 0, "magnetic_order": "ferromagnetic", "kind_of_order_is_decided_in_this_method": false}, "notes_on_the_results": {"notes": ["By Löwdin's projections, B's p orbital along the axis of Vzz holds 0.58 electrons, and the two across it 0.58 each on average. These counts move charge from anions to cations, so they compare only between sites with like neighbours, and to about 0.03 electron. In our tests an imbalance of under 0.2 electron followed the gradient poorly.", "Where the asymmetry is near 1, Vzz's sign and axis say little.", "The remaining notes are on the crystal's structure and ground state.", "The magnetic order is undecided, since the lowest states are too close to rank with confidence.", "The gap depends on the order: in r²SCAN+U and on the same k-points, another state, with opposed spins and no net moment, has a gap that is 0.23 eV wider."]}, "run_times": {"this_property": ["r²SCAN+U single point with electric field gradients (40 atoms, 112 k-points, spin-polarised): 87 s on 16 vCPUs (AMD EPYC).", "r²SCAN+U single point (40 atoms, 112 k-points, spin-polarised): 1.9 min on 16 vCPUs (AMD EPYC).", "Together these used 54 vCPU-minutes."]}}